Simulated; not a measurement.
{"formula": "Ag3NbSe2S2", "space_group": "Cmm2", "property": "point defect", "of": {"defect": "interstitial H"}, "method": {"name": "r²SCAN+rVV10 supercell at one k-point, searched from several starting structures in PBEsol, corrected for its size, and set against HSE06's band edges", "program": "VASP 6.6.1, with our DFT code for the band edges and the permittivity, and pydefect 0.10.1 for the correction"}, "notes": ["Charges from +1 to −1 were calculated, in a supercell of 48 atoms whose images lie 10.7 Å apart. There, at one mean-value k-point, away from Γ, VASP relaxed eleven defect structures with PBEsol, and then, with r²SCAN+rVV10, the best at each charge that the defect held. A relaxation stops, often at its first step in the second functional, once it is predicted to gain under 4 meV more in the first or 8 meV in the second, and that gain is counted. One that runs out of steps may have up to 50 meV left. The size correction (after Kumagai and Oba) uses a static permittivity of 5.5 to 5.7 by axis.", "H₂ is taken as no richer than at 1000 K and 1 bar, and all else is at 0 K. Steam and hydrogen's other gaseous compounds are counted only as solids at 0 K, so in a crystal that hydrogen reduces easily the true formation energy is higher.", "Only its likeliest places were calculated, so a lower one may have been missed. Only the nearest neighbours are listed, so longer bonds may be left out.", "The remaining notes are on the crystal's structure and ground state.", "r²SCAN+rVV10 puts Cu's and Ag's filled d levels too high, so such a compound's gap is typically 0.6 to 1.1 eV too narrow, and can close."], "caution": "Some of these results are doubtful; see the notes after them.", "structure": {"cell": {"a": 8.347, "b": 8.773, "c": 6.051}, "sites": [["Ag", "2a", 0, 0, 0], ["Ag", "4c", 0.25, 0.25, 0.4981], ["Nb", "2a", 0, 0, 0.4995], ["Se", "4d", 0.2452, 0, 0.7348], ["S", "4e", 0, 0.2163, 0.2748]], "relaxed_in": "r²SCAN+rVV10", "starting_structure": "a calculated one from the Open Quantum Materials Database"}, "values": {"host_band_gap_eV": 2.28, "stable_charges": [1, 0, -1], "transition_levels": [{"charges": "+1/0", "above_valence_band_eV": 1.05, "below_conduction_band_eV": 1.23}, {"charges": "0/-1", "above_valence_band_eV": 1.35, "below_conduction_band_eV": 0.93}], "formation_energy_with_fermi_level_at_valence_band_top_eV": {"+1": 1.06, "0": 2.11, "-1": 3.46}, "formation_energy_with_fermi_level_in_mid_gap_eV": 2.11, "growth_for_these_energies": {"favours_the_defect": "most", "chemical_potentials_from_elements_at_0_K_eV": {"H": -0.71}, "in_equilibrium_with": ["H₂ gas at 1000 K and 1 bar"]}, "unpaired_electrons": {"+1": 0, "0": 1, "-1": 0}, "capture_of_a_carrier": {"charge_before": 1, "captures": "electron", "zero_phonon_line_eV": 1.23, "relaxation_energy_eV": 0.2, "mean_phonon_energy_meV": 75, "huang_rhys_factor": null, "classical_barrier_to_nonradiative_capture_eV": 1.3, "emission_peak_if_radiative_eV": 1.03, "emission_width_at_300_K_eV": 0.31}}, "ground_state": {"method": "r²SCAN+rVV10", "program": "our DFT code", "energy_above_hull_meV_per_atom": 60, "magnetic_order": "none"}, "notes_on_the_results": {"notes": ["Aligned by the mean electrostatic potential, HSE06's valence-band top lies 0.34 eV below r²SCAN+rVV10's, and its conduction-band bottom 0.30 eV above r²SCAN+rVV10's, whose gap is 1.64 eV with the supercell's settings. Unless it is said below, a deep level stays put while those edges move, so its depth changes by that edge's shift.", "At a charge of +1, it has 1 S at 1.34 Å. At a charge of 0, with one unpaired electron and 79% of the atoms' spin on one Nb, it has 1 S at 1.38 Å, and one Ag atom has moved 0.9 Å away from it. At a charge of −1, it has 1 Nb at 1.81 Å.", "At a charge of +1 the defect can capture an electron from the conduction-band bottom, which frees 1.23 eV. The atoms then move, by 5.2 amu^½ Å in mass-weighted distance, and give 0.20 eV to phonons, so the emission peaks at 1.03 eV. Of that relaxation, 0.02 eV is the correction for the cell's size, mostly for the ions' polarisation beyond it. The motion and its forces are only those within the cell. By the forces that set off that motion, the phonons' mean energy is 75 meV, and so the Huang–Rhys factor is 2.7. That makes the band 0.29 eV wide at half its height in the cold, and 0.31 eV at 300 K. The two states' parabolas cross 1.3 eV up, which is the classical barrier to capture without light. Any error in HSE06's gap passes into these energies. Stiff modes rule the phonons' mean energy, and far softer ones the atoms' motion, so that Huang–Rhys factor can't be trusted. In our tests in GaN, this method's emission peaks were 0.15 to 0.9 eV too low."], "on_the_method": {"known_error": "This sort of defect wasn't checked systematically, but donors' levels deeper than 0.1 eV were 0.4 eV from measured ones on average, and anion vacancies' 0.6 eV; formation energies were 0.5 eV off for Schottky and Frenkel pairs, nearly all in halides, and a like calculation of neutral oxygen vacancies was 0.8 eV off."}}, "run_times": {"this_property": ["Our DFT code, r²SCAN single point, 2 runs (8 atoms): 8 s (48 k-points) and 15 s (180 k-points) on 4 vCPUs (AMD EPYC).", "Our DFT code, r²SCAN single point with band energies, 3 runs (8 atoms, 48 k-points): from 15 s (bands at 7 k-points) to 20 s (bands at 70 k-points) on 4 vCPUs (AMD EPYC), summing to 52 s.", "Our DFT code, HSE06 single point with band energies (8 atoms, 54 k-points, bands at 4 k-points): 70 s on 16 vCPUs (AMD EPYC).", "Our DFT code, r²SCAN single point with band energies (8 atoms, 108 k-points, bands at 4 k-points): 11 s on 4 vCPUs (AMD EPYC).", "Our DFT code, r²SCAN DFPT Γ-point phonons, permittivity and Born charges with their ground state (8 atoms, 105 k-points, further k-points of its own for the field's response): 35 s on 16 vCPUs (AMD EPYC).", "pydefect, finite-size charge corrections, 12 runs: 2 s each on 4 vCPUs, summing to 24 s.", "Its runs, timed or not, include those on the perfect crystal, and any on an element, but not those behind its hull of competing phases."]}}